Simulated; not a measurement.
{"formula": "Cs2NaHgCl5", "space_group": "Cmc2_1", "property": "Bader charges", "method": {"name": "r²SCAN+rVV10, with Bader's analysis of the density", "program": "our DFT code", "known_error": "In our tests on over 100 crystals, our DFT code's and VASP's mean charges of an element differed by 0.01 e in the median, and by about 0.3 e at most, in perchlorates, where our DFT code's match a calculation with all the electrons."}, "notes": ["Sites are numbered by element in the order of the structure's list, and are given only where an element's atoms differ by 0.05 e or more.", "A Bader charge is not an oxidation state: in a salt it's usually smaller, and in an alloy it also counts how the atoms share the space.", "Our own script averages the atoms' charges, and gives any maximum of the density on a bond between two like atoms of a non-metal or metalloid to those atoms.", "The values leave out spin–orbit coupling.", "The remaining notes are on the crystal's structure and ground state.", "The gap of a halide in r²SCAN+rVV10 is typically 25 to 35% too narrow, by our tests."], "structure": {"cell": {"a": 4.44, "b": 19.038, "c": 13.675}, "sites": [["Cs", "4a", 0, 0.1124, 0], ["Cs", "4a", 0, 0.1375, 0.3924], ["Na", "4a", 0, 0.4426, 0.2437], ["Hg", "4a", 0, 0.2097, 0.6768], ["Cl", "4a", 0, 0.0773, 0.6453], ["Cl", "4a", 0, 0.2853, 0.0518], ["Cl", "4a", 0, 0.3109, 0.3152], ["Cl", "4a", 0, 0.3395, 0.6949], ["Cl", "4a", 0, 0.4949, 0.9108]], "relaxed_in": "r²SCAN+rVV10", "starting_structure": "a calculated one from the Alexandria database"}, "values": {"mean_charges_e": {"Cs": 0.86, "Na": 0.87, "Hg": 0.93, "Cl": -0.71}, "charges_of_unlike_sites_e": {"Cl1": -0.67, "Cl2": -0.67, "Cl3": -0.72, "Cl4": -0.62, "Cl5": -0.85}, "mean_basin_volumes_Å3": {"Cs": 37.5, "Na": 9.8, "Hg": 21.3, "Cl": 34.8}}, "ground_state": {"method": "r²SCAN+rVV10", "program": "our DFT code", "energy_above_hull_meV_per_atom": 61, "magnetic_order": "none"}, "notes_on_the_results": {"notes": ["The basins leave out 3% of the cell, where the density is under 0.001 electrons per bohr³."]}, "run_times": {"this_property": ["Our DFT code, r²SCAN+rVV10 single point with Bader charges (18 atoms, 80 k-points): 26 s on 16 vCPUs (Intel Xeon)."]}}